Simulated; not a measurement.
{"formula": "Co2Rh4Ir5", "space_group": "C2/m", "property": "electric field gradients and quadrupole couplings", "method": {"name": "r²SCAN", "program": "dft", "known_error": "These runs use the DFT code's usual PAW data, as the ground state did."}, "notes": ["The gradients are for atoms at rest. Vzz is the tensor's principal value of largest size. A coupling is the size of eQVzz/h, for the isotope's tabulated quadrupole moment Q (Stone, IAEA, INDC(NDS)-0833, 2021). A site's number counts its element's sites in the structure's order.", "Spin–orbit coupling is left out, which can move the gradients at and beside Ir. In our tests it moved some heavy elements' by next to nothing, and Bi's in Bi₂Se₃ by over half.", "The gradients are those of the magnetic state, whose order, uneven filling of the orbitals or slight distortion can give a site a gradient or an asymmetry that the structure's symmetry forbids. Where it makes a site's atoms differ, the largest is given. An NQR line leaves out the hyperfine field of that order, which would split it.", "The remaining notes are on the crystal's structure and ground state.", "r²SCAN puts the magnetic metals Cr, Fe and Co too low in energy beside many of their compounds, so one that has been made can seem unstable, most of all where that element is among its competing phases.", "r²SCAN can give a metal moments that are too large, or that the real one lacks, and can choose the wrong order."], "caution": "Some of these results are doubtful; see the notes after them.", "values": {"sites": {"Co": {"Vzz_1e21_V_per_m2": 2.22, "asymmetry": 0.19, "isotope": "59Co", "quadrupole_coupling_size_MHz": 22.6, "highest_NQR_line_MHz": 4.82}, "Rh1": {"Vzz_1e21_V_per_m2": -1.01, "asymmetry": 0.06}, "Rh2": {"Vzz_1e21_V_per_m2": 0.92, "asymmetry": 0.61}, "Ir1": {"Vzz_1e21_V_per_m2": -7.43, "asymmetry": 0.37, "Vzz_axis": "at 51° to its shortest bond (to Co)", "isotope": "191Ir", "quadrupole_coupling_size_MHz": 147, "highest_NQR_line_MHz": 75.0}, "Ir2": {"Vzz_1e21_V_per_m2": 2.58, "asymmetry": 0.9, "Vzz_axis": "at 28° to its shortest bond (to Ir)", "isotope": "191Ir", "quadrupole_coupling_size_MHz": 50.9, "highest_NQR_line_MHz": 28.7}, "Ir3": {"Vzz_1e21_V_per_m2": -2.97, "asymmetry": 0.41, "Vzz_axis": "along b (towards a neighbouring Ir)", "isotope": "191Ir", "quadrupole_coupling_size_MHz": 58.6, "highest_NQR_line_MHz": 30.1}}}, "structure": {"cell": {"a": 17.52, "b": 2.685, "c": 6.547, "beta": 104.66}, "sites": [["Co", "4i", 0.0898, 0, 0.7283], ["Rh", "4i", 0.181, 0, 0.456], ["Rh", "4i", 0.4563, 0, 0.6333], ["Ir", "2a", 0, 0, 0], ["Ir", "4i", 0.2748, 0, 0.1834], ["Ir", "4i", 0.3643, 0, 0.9142]], "relaxed_in": "r²SCAN", "starting_structure": "a calculated one from the Alexandria database"}, "ground_state": {"method": "r²SCAN", "program": "dft", "energy_above_hull_meV_per_atom": 43, "magnetic_order": "antiferromagnetic"}, "notes_on_the_results": {"notes": ["By Löwdin's projections in the DFT code, Ir1's d orbitals hold 7.85 electrons, and dxy + dx²−y² − (dxz + dyz)/2 − dz² is +0.01, with z along the axis of Vzz; Ir2's d orbitals hold 7.88 electrons, and dxy + dx²−y² − (dxz + dyz)/2 − dz² is +0.07, with z along the axis of Vzz; Ir3's d orbitals hold 7.89 electrons, and dxy + dx²−y² − (dxz + dyz)/2 − dz² is +0.02, with z along the axis of Vzz. These counts move charge from anions to cations, so they compare only between sites with like neighbours, and to about 0.03 electron. A positive imbalance makes Vzz more positive, but uneven p orbitals, which aren't counted, often outweigh it.", "The gradient at Ir1, Ir2 and Ir3 is less sure than the known error says.", "At Co, Rh1 and Rh2, a coarser mesh of k-points may change the gradient by up to a quarter, or by 0.04 × 10²¹ V/m² where it is small.", "Where the asymmetry is near 1, Vzz's sign and axis say little."]}, "run_times": {"this_property": ["r²SCAN single point with electric field gradients (22 atoms, 720 k-points, spin-polarised): 15 min on 16 vCPUs (Intel Xeon).", "r²SCAN single point with electric field gradients on a coarser k-mesh as a check (22 atoms, 400 k-points, spin-polarised): 5.9 min on 16 vCPUs (Intel Xeon).", "r²SCAN single point (22 atoms, 360 k-points, spin-polarised): 2.7 min on 16 vCPUs (Intel Xeon).", "Together these used 6.2 vCPU-hours."]}}